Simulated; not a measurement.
{"series": "Rh(EtCp)(cod)* + O* → Rh(cyclo[CH2CH2CHCHCH2CHCHCH])(EtCp)* + OH* (EtCp is ethylcyclopentadienyl, C7H9) (cod is 1,5-cyclooctadiene, C8H12) on Rh(211)", "what_changes": "the layer that covers the face", "about": "These values are gathered from the members' own records, and the series may have further members that aren't given here. A pair of members is compared in the methods that have both. The methods disagree on it if two put it in opposite orders, each by more than any stated margin, and it's otherwise too close to tell if one is within that margin. Signs are counted likewise. A percentage is null where the mean size is within the margin. Agreement between methods doesn't show that they're right.", "quantities": [{"quantity": "the top above the reactants, in eV", "methods_and_checks": ["Plane-wave PAW DFT. rev-vdW-DF2 made the structures and vibrations, from starts that learned potentials proposed, and r²SCAN+rVV10, optB88-vdW and RPBE are single points on those structures. optB88-vdW is close kin to rev-vdW-DF2, so their agreement shows little. RPBE has no dispersion, so it binds large fragments too weakly, to the slab and to each other. A star marks what is adsorbed. Energies are electronic, with no zero-point energy unless they say so. PET-MAD ran with D3 dispersion. A covered cell keeps its whole layer, and no barrier to getting through that is counted. Against 15 barriers of small molecules on Ru, Rh, Ir and NiAl, derived from measurements (three are those of functionals that match molecular beams, one of them RPBE), the mean absolute error was 0.41 eV (46% of the mean size) in rev-vdW-DF2, 0.50 (55%) in r²SCAN+rVV10, 0.35 (39%) in optB88-vdW and 0.16 (18%) in RPBE. On average rev-vdW-DF2 put the 7 from the gas 0.56 eV (77%) too low, the 5 splittings on the surface 0.29 eV (31%) too low and the 3 recombinations 0.28 eV (22%) too high. In rev-vdW-DF2, 29 differences between them of over 0.2 eV (0.87 on average) were 58% off, and 86% had the right sign. So rev-vdW-DF2 missed our pass mark (0.2 eV and 25%, with differences under 50% off and 85% right in sign). RPBE met it. Trends between faces are barely tested. No measured case had a halogen, a precursor or a large ligand, or was on Mo or a silicide. That check is of clean faces. Among spectators only two values were checked, water's binding among O on Ru and CO's barrier to burning among O on Rh (with 0.44 of a layer, against the measured 0.5), and the mean absolute error was 0.18 eV (20% of the mean size) in rev-vdW-DF2, 0.33 (37%) in r²SCAN+rVV10, 0.18 (21%) in optB88-vdW and 0.27 (30%) in RPBE. These are too few for a pass."], "members": [{"member": "none", "rev-vdW-DF2": 1.55, "r²SCAN+rVV10": 1.75, "optB88-vdW": 1.43, "RPBE": 0.84}, {"member": "O*, 14 in the cell, or 7.9 a nm²", "note": "Its own record lists doubts. ", "rev-vdW-DF2": 1.2, "r²SCAN+rVV10": 1.08, "optB88-vdW": 1.33, "RPBE": 2.57}], "agreement": {"margin": 0.05, "all methods but RPBE": {"on_each_member's_sign": {"agree": 2, "disagree": 0}, "on_each_pair's_order": {"agree": 1, "disagree": 0}}, "all methods": {"on_each_member's_sign": {"agree": 2, "disagree": 0}, "on_each_pair's_order": {"agree": 0, "disagree": 1}}, "r²SCAN+rVV10 against rev-vdW-DF2": {"on_each_member's_sign": {"agree": 2, "disagree": 0}, "on_each_pair's_order": {"agree": 1, "disagree": 0}, "mean_difference": 0.04, "mean_absolute_difference_as_percent_of_the_mean_size": 11.6, "mean_absolute_difference_in_changes_between_members_as_percent_of_their_mean_size": 91.4}, "optB88-vdW against rev-vdW-DF2": {"on_each_member's_sign": {"agree": 2, "disagree": 0}, "on_each_pair's_order": {"agree": 1, "disagree": 0}, "mean_difference": 0.005, "mean_absolute_difference_as_percent_of_the_mean_size": 9.1, "mean_absolute_difference_in_changes_between_members_as_percent_of_their_mean_size": 71.4}, "RPBE against rev-vdW-DF2": {"on_each_member's_sign": {"agree": 2, "disagree": 0}, "on_each_pair's_order": {"agree": 0, "disagree": 1}, "mean_difference": 0.33, "mean_absolute_difference_as_percent_of_the_mean_size": 75.6, "mean_absolute_difference_in_changes_between_members_as_percent_of_their_mean_size": 594.3}}}]}